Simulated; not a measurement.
{"formula": "Ba(BF4)2", "space_group": "C2/m", "property": "phonon spectrum", "method": {"name": "harmonic phonons by finite displacements in r²SCAN", "program": "The DFT code for the forces and phonopy 4.13 for the interpolation, with our own scripts for the force constants and sums", "known_error": "In our tests of r²SCAN on insulators without moments, the highest optical frequency at Γ, without any longitudinal shift, was typically 1.3% from the measured one (91 crystals) and the entropy at 298 K 1.2% (62), with nine in ten within about 6 and 4%, but one soft polar mode was 30% too low."}, "notes": ["The force constants are from frozen waves at 14 distinct wavevectors, on a superlattice that is at least 13 Å across.", "The LO–TO splitting is from Born charges and ε∞ found by perturbation theory with r²SCAN.", "The optical frequencies at Γ are without the shift of the longitudinal modes.", "The sums over the modes are given whether or not the crystal survives to each temperature, and leave out anharmonicity and thermal expansion.", "An instability between the calculated wavevectors could be missed, as could a weak one to a uniform strain.", "The Debye temperature is that of a Debye spectrum with the same mean frequency, and can lie far from the usual one, which rests on the sound waves.", "The dispersion's lines are in the reciprocal axes of the conventional cell, and run from Γ up to the wave that doubles the primitive cell. A point with * is interpolated, which is least sure for the lowest branches, and can make a real mode imaginary. At ζ = 0 the longitudinal modes have their shift for that direction.", "Wavevectors q are in the reciprocal axes of the conventional cell.", "The remaining notes are on the crystal's structure and ground state.", "The gap of a halide in r²SCAN is typically 25 to 35% too narrow, by our tests."], "structure": {"cell": {"a": 12.531, "b": 5.024, "c": 4.746, "beta": 111.95}, "sites": [["Ba", "2a", 0, 0, 0], ["B", "4i", 0.3481, 0, 0.2873], ["F", "4i", 0.2293, 0, 0.1421], ["F", "4i", 0.4004, 0, 0.0686], ["F", "8j", 0.1153, 0.2711, 0.5345]], "relaxed_in": "r²SCAN", "starting_structure": "a measured one from the Crystallography Open Database"}, "values": {"has_imaginary_modes": false, "highest_frequency_cm-1": 1217, "optical_frequencies_at_gamma_cm-1": [54, 71, 77, 82, 93, 107, 120, 126, 143, 144, 147, 167, 345, 353, 360, 368, 511, 516, 521, 524, 533, 534, 779, 785, 988, 995, 1041, 1048, 1083, 1108], "highest_longitudinal_frequency_at_gamma_cm-1": 1214, "frequencies_at_zone_boundary_cm-1": {"q = (0, 0, 1/2)": [28, 54, 69, 70, 88, 90, 90, 109, 114, 125, 131, 134, 139, 141, 151, 350, 355, 359, 366, 512, 514, 522, 525, 530, 533, 781, 782, 1033, 1033, 1036, 1054, 1098, 1139], "q = (1, 0, 1/2)": [33, 60, 72, 73, 80, 93, 100, 107, 109, 123, 130, 133, 135, 137, 164, 342, 350, 361, 374, 513, 516, 519, 525, 531, 533, 781, 783, 990, 1032, 1056, 1058, 1119, 1125], "q = (1, 0, 0)": [44, 46, 52, 56, 72, 79, 96, 111, 115, 116, 124, 126, 151, 151, 168, 352, 354, 354, 368, 515, 518, 525, 526, 531, 532, 782, 782, 991, 995, 1029, 1060, 1092, 1217], "q = (1/2, 1/2, 1/2)": [48, 70, 80, 84, 87, 99, 108, 112, 125, 128, 135, 140, 141, 148, 156, 339, 350, 359, 371, 508, 509, 516, 529, 534, 541, 778, 778, 1000, 1036, 1067, 1068, 1103, 1104], "q = (1/2, 1/2, 0)": [51, 52, 74, 82, 93, 95, 111, 111, 123, 129, 132, 134, 140, 160, 165, 344, 353, 355, 373, 507, 514, 518, 529, 535, 535, 777, 779, 984, 985, 1055, 1056, 1120, 1175]}, "dispersion_cm-1": {"(ζ, 0, 0)": {"ζ = 0": [0, 0, 0, 54, 71, 82, 82, 93, 107, 120, 126, 144, 147, 167, 197, 345, 353, 360, 368, 511, 517, 521, 524, 533, 534, 779, 785, 990, 995, 1041, 1048, 1108, 1213], "ζ = 1/2": [25, 30, 56, 64, 71, 80, 88, 91, 111, 112, 126, 139, 148, 154, 189, 347, 354, 358, 368, 513, 520, 521, 525, 532, 533, 780, 784, 991, 995, 1033, 1056, 1100, 1215], "ζ = 1": [44, 46, 52, 56, 72, 79, 96, 111, 115, 116, 124, 126, 151, 151, 168, 352, 354, 354, 368, 515, 518, 525, 526, 531, 532, 782, 782, 991, 995, 1029, 1060, 1092, 1217]}, "(0, ζ, 0)": {"ζ = 0": [0, 0, 0, 54, 77, 82, 84, 93, 107, 126, 141, 143, 144, 167, 178, 345, 353, 360, 368, 511, 516, 521, 526, 533, 534, 779, 785, 988, 995, 1041, 1083, 1108, 1165], "ζ = 1/2": [40, 55, 81, 82, 87, 105, 107, 110, 116, 132, 132, 138, 146, 146, 172, 344, 352, 356, 373, 507, 514, 518, 530, 535, 535, 777, 779, 984, 985, 1040, 1081, 1106, 1178], "ζ = 1": [44, 46, 52, 56, 72, 79, 96, 111, 115, 116, 124, 126, 151, 151, 168, 352, 354, 354, 368, 515, 518, 525, 526, 531, 532, 782, 782, 991, 995, 1029, 1060, 1092, 1217]}, "(0, 0, ζ)": {"ζ = 0": [0, 0, 0, 54, 71, 82, 86, 93, 120, 123, 126, 144, 147, 167, 174, 345, 353, 361, 368, 512, 517, 521, 524, 533, 534, 779, 785, 995, 1035, 1041, 1048, 1108, 1157], "ζ = 1/4*": [33, 41, 48, 70, 72, 85, 87, 108, 109, 117, 132, 136, 142, 157, 163, 347, 356, 359, 367, 511, 518, 519, 524, 531, 533, 780, 784, 1010, 1033, 1038, 1053, 1106, 1146], "ζ = 1/2": [28, 54, 69, 70, 88, 90, 90, 109, 114, 125, 131, 134, 139, 141, 151, 350, 355, 359, 366, 512, 514, 522, 525, 530, 533, 781, 782, 1033, 1033, 1036, 1054, 1098, 1139]}}, "density_of_states": {"bin_width_cm-1": 100, "percent_of_modes": [19, 27, 0, 12, 0, 18, 0, 6, 0, 3, 10, 5, 0]}, "mean_frequency_cm-1": 427, "mean_frequency_by_element_cm-1": {"Ba": 91, "B": 908, "F": 349}, "debye_temperature_of_the_mean_frequency_K": 820, "widest_gap_cm-1": 235, "branch_groups": [{"branches": 15, "range_cm-1": [0, 198], "kinetic_energy_percent": {"F": 75, "Ba": 20}}, {"branches": 4, "range_cm-1": [339, 374], "kinetic_energy_percent": {"F": 100}}, {"branches": 6, "range_cm-1": [507, 542], "kinetic_energy_percent": {"F": 92}}, {"branches": 2, "range_cm-1": [777, 785], "kinetic_energy_percent": {"F": 99}}, {"branches": 6, "range_cm-1": [982, 1217], "kinetic_energy_percent": {"B": 80, "F": 20}}], "zero_point_energy_meV_per_atom": 79.5, "vibrational_free_energy_meV_per_atom": {"50 K": 79, "100 K": 76, "200 K": 63, "298 K": 42, "600 K": -54, "1000 K": -234}, "vibrational_entropy_J_per_K_mol_atoms": {"50 K": 3.1, "100 K": 8.5, "200 K": 16.9, "298 K": 23.2, "600 K": 37.1, "1000 K": 48.8}, "isochoric_heat_capacity_J_per_K_mol_atoms": {"50 K": 5.7, "100 K": 9.9, "200 K": 14.4, "298 K": 17.4, "600 K": 21.9, "1000 K": 23.7}, "isochoric_specific_heat_at_298_K_J_per_g_K": 0.616, "mean_on_site_force_constant_N_per_m": {"Ba": 85, "B": 594, "F": 221}, "rms_displacement_along_one_axis_at_298_K_Å": {"Ba": 0.112, "B": 0.115, "F": 0.157}, "rms_displacement_along_one_axis_at_0_K_Å": {"Ba": 0.041, "B": 0.058, "F": 0.072}, "rms_displacement_by_axis_at_298_K_Å": {"Ba": {"a": 0.115, "b": 0.107, "c": 0.125}, "B": {"a": 0.116, "b": 0.112, "c": 0.125}, "F": {"a": 0.16, "b": 0.153, "c": 0.169}}}, "ground_state": {"method": "r²SCAN", "program": "dft", "energy_above_hull_meV_per_atom": 0, "magnetic_order": "none"}, "notes_on_the_results": {"notes": ["The zone's boundary is listed only where a wave doubles the cell. The softest mode there has 84% of its kinetic energy on F and 13% on Ba. F moves furthest."]}, "run_times": {"this_property": ["r²SCAN single point, 23 runs (11 atoms, 128 k-points): 11 to 18 s each on 4 vCPUs (AMD EPYC), summing to 5.9 min.", "r²SCAN single point, 175 runs: from 5 s (22 atoms, 64 k-points) to 30 s (44 atoms, 32 k-points) on 16 vCPUs (AMD EPYC), summing to 46 min.", "r²SCAN DFPT permittivity and Born charges with their ground state (11 atoms, 64 k-points, further k-points of its own for the field's response): 7 s on 16 vCPUs (AMD EPYC).", "phonopy, phonon spectrum and thermal properties from given force constants (11 atoms): 5 s on 4 vCPUs (AMD EPYC).", "phonopy, phonon density of states from given force constants (11 atoms): 3 s on 4 vCPUs (AMD EPYC).", "phonopy, phonon dispersion from given force constants (11 atoms): 2 s on 4 vCPUs (AMD EPYC).", "Together these used 13 vCPU-hours."]}}